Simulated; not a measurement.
{"formula": "Ca2Ir3Al9", "space_group": "Cmcm", "property": "optical response and colour of a metal", "method": {"name": "r²SCAN", "program": "dft", "known_error": "In our tests on 21 metals, its reflectance near 633 nm missed the measured one by 4 percentage points in the median, but by 19 to 28 in copper, TiN and AuAl₂, and in an earlier test by 38 in VN."}, "notes": ["The spectrum is that of independent particles, without local fields or spin–orbit coupling. The free electrons' damping isn't calculated, but taken as 0.1 eV. The transitions between bands are smeared by 0.1 eV, and their lifetimes, which would smooth peaks and dips, are left out.", "A reflectance is a flat surface's at normal incidence, and the colour is that of its mirror reflection in daylight. They and ε are means over polarisations. The film is free-standing and has that mean ε, and the sunlight is AM1.5G. The sphere is far smaller than the wavelength, and a value for a range is a mean over photon energy. The dip is the lowest clear local minimum from 390 to 750 nm, and its place is only rough.", "The lowest plasmon is taken as the first energy at which ε₁ rises through zero with an ε₂ under 2, or under 5 if that zero is sharp. The strongest peak of energy loss can lie far higher."], "structure": {"cell": {"a": 12.945, "b": 7.586, "c": 9.606}, "sites": [["Ca", "8g", 0.161, 0.167, 0.25], ["Ir", "4a", 0, 0, 0], ["Ir", "8e", 0.3285, 0, 0], ["Al", "4c", 0, 0.8692, 0.25], ["Al", "8f", 0, 0.3345, 0.0438], ["Al", "8g", 0.1056, 0.5588, 0.25], ["Al", "16h", 0.1665, 0.1687, 0.5697]], "relaxed_in": "r²SCAN", "starting_structure": "a measured one from the Crystallography Open Database"}, "values": {"unscreened_plasma_energy_of_free_electrons_eV": 3.38, "least_unscreened_plasma_energy_over_polarisations_eV": 2.45, "polarisation_of_plasmon_and_onset": "along b", "lowest_plasmon_eV": 2.0, "interband_onset_eV": null, "width_of_clear_window_above_plasmon_eV": 0.0, "reflectance_percent": {"450 nm": 45, "550 nm": 33, "633 nm": 37, "650 nm": 41}, "permittivity_at_633_nm": {"ε1": 3.8, "ε2": 7.0}, "dip_in_reflectance": {"wavelength_nm": 580, "reflectance_percent": 29}, "interband_ε2": {"0.5 eV": 66, "0.75 eV": 40, "1 eV": 30, "1.25 eV": 16, "1.5 eV": 11, "2 eV": 6.7, "3 eV": 19, "5 eV": 8.6}, "colour_CIELAB": {"L*": 64, "a*": 5, "b*": -13, "C*": 14}, "sunlight_absorbed_by_an_opaque_piece_percent": 49, "daylight_through_a_10_nm_film_percent": 45, "width_of_hyperbolic_range_eV": 0.0, "absorption_of_a_small_sphere_in_water_um2_per_um3": {"400 to 700 nm": 13, "700 to 1350 nm": 7.6}, "mean_interband_ε2_from_800_to_2500_nm": 30}, "ground_state": {"method": "r²SCAN", "program": "dft", "energy_above_hull_meV_per_atom": 0, "magnetic_order": "none"}, "notes_on_the_results": {"notes": ["The free electrons' plasma energy is 3.38 eV (3.7 along a, 3.8 along b and 2.4 along c). The plasmon is given for light polarised along b, where the crystal conducts best. With the transitions between bands, the lowest plasmon lies at 2.00 eV, where that polarisation's ε₁ rises through zero and ε₂, with the free electrons' part, is 4.6. With such a loss a zero counts only if its width is under a fifth of its energy, and this one's width is 0.35 eV. By axis, the lowest plasmons are: none under 8 eV (a zero at 1.98 eV is too damped) along a, 2.00 eV along b and none under 8 eV (a zero at 0.87 eV is too damped) along c.", "Up to 8 eV, the mean ε₂ of the transitions between bands has a local peak of 19 at 3.0 eV. For light polarised along b, the ε₂ of the transitions between bands is already over 1 at 0.3 eV, the lowest energy that is looked at, so no onset is given. It is over 1 at the plasmon, so no clear window, in which it would stay under 1, opens there.", "At 633 nm, by axis, ε is −0.42 + 7.2i along a, −0.95 + 4.9i along b and 13 + 8.9i along c. Depending on the polarisation, it reflects 38% along a, 36% along b and 38% along c, a contrast of 2 points.", "Between 0.5 and 5 eV, a small sphere of it in water absorbs with its most prominent peak at 1.92 eV, where its cross-section for each volume is 22 μm² per μm³ and ε is −1.9 + 5.3i for the polarisation that absorbs most. By 5 eV that cross-section has risen further, to 59. The sphere's plasmon needs ε₁ near −3.5 and a small ε₂.", "From 0.88 eV to 1.99 eV, ε₁ is negative for one polarisation and positive for another, and that is the widest of several such stretches. But to count as hyperbolic it has to be larger in size than ε₂ in both, and no such range is 0.05 eV wide. Within that stretch it comes nearest at 1.52 eV, where ε is −11 + 12i along a, −11 + 14i along b and 7.6 + 6.8i along c."]}, "run_times": {"this_property": ["r²SCAN single point with independent-particle optics (28 atoms, 144 k-points, 189 empty bands): 81 min on 16 vCPUs (AMD EPYC)."]}}